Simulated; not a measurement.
{"formula": "Tl3AgTe2", "space_group": "P2_1/c", "property": "effective masses", "method": {"name": "r²SCAN+rVV10 without spin–orbit coupling or phonons, as the bare bands' conductivity masses, averaged over each edge's carriers at 300 K", "program": "The DFT code and BoltzTraP2 26.3.1", "known_error": "Without spin–orbit coupling, masses in compounds of Tl, Pb, Bi, Po or At can be far off, and in our tests on two lead chalcogenides were about four times the measured ones or more."}, "notes": ["A carrier's mass is the harmonic mean over directions.", "The distance to the next band is the least at one k-point, among the states within 0.1 eV of the edge.", "Spin–orbit coupling on its heavy atoms can change the masses markedly.", "Coordinates of k are in the reciprocal axes of the conventional cell.", "The remaining notes are on the crystal's structure and ground state.", "r²SCAN+rVV10 puts Cu's and Ag's filled d levels too high, so such a compound's gap is typically 0.6 to 1.1 eV too narrow, and can close.", "With spin–orbit coupling a gap in r²SCAN+rVV10 is usually too narrow, so it needn't be nearer the real one than the gap without."], "caution": "The crystal's structure or ground state is in some doubt; see the notes after the results.", "structure": {"cell": {"a": 11.106, "b": 7.473, "c": 9.857, "beta": 116.29}, "sites": [["Tl", "4e", 0.0872, 0.2126, 0.1676], ["Tl", "4e", 0.2643, 0.0087, 0.5354], ["Tl", "4e", 0.2879, 0.0144, 0.9871], ["Ag", "4e", 0.4046, 0.6661, 0.8235], ["Te", "4e", 0.1251, 0.7316, 0.6897], ["Te", "4e", 0.4629, 0.2295, 0.3547]], "relaxed_in": "r²SCAN+rVV10", "starting_structure": "a measured one from the Crystallography Open Database"}, "values": {"electron_mass_mₑ": 0.2, "electron_density_of_states_mass_mₑ": 0.2, "effective_density_of_conduction_states_at_300_K_per_cm3": 2.2e+18, "conduction_bottom_at": "zone-boundary point k = (0.5, 0, 0)", "distance_to_the_next_conduction_band_eV": 0.38, "hole_mass_mₑ": 0.68, "hole_masses_by_direction_mₑ": {"at 17° from the normal to the bc plane": 0.52, "at 17° from c": 0.57, "along b": 1.4}, "hole_density_of_states_mass_mₑ": 1.3, "effective_density_of_valence_states_at_300_K_per_cm3": 3.7e+19, "valence_top_at": "near k = (0.47, 0.39, 0)", "distance_to_the_next_valence_band_eV": 0.0}, "ground_state": {"method": "r²SCAN+rVV10", "program": "dft", "energy_above_hull_meV_per_atom": 0, "magnetic_order": "none"}, "notes_on_the_results": {"notes": ["The remaining notes are on the crystal's structure and ground state.", "The ground state's band edges weren't searched for again with spin–orbit coupling, so its gap with that may be too wide."]}, "run_times": {"this_property": ["r²SCAN+rVV10 single point with band energies, 7 runs (24 atoms, 36 k-points): from 14 s (bands at 1 k-point) to 91 s (bands at 320 k-points) on 16 vCPUs (AMD EPYC), summing to 7.4 min.", "BoltzTraP2, band interpolation and Boltzmann transport (24 atoms, 7 bands, 696 irreducible k-points): 16 s on 4 vCPUs (AMD EPYC).", "Together these used 2.0 vCPU-hours."]}}